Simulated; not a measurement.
{"formula": "Rb3Sc2Cl9", "space_group": "R-3c", "property": "infrared spectrum", "method": {"name": "r²SCAN+rVV10, from the harmonic vibrations at Γ and the Born charges, with the response to a field in r²SCAN", "program": "dft", "known_error": "In our tests of r²SCAN on 200 measured infrared and Raman lines of 41 crystals, half of the frequencies were within 1.6% and nine in ten within 7%, soft ones worst, but no intensity was compared with a measurement."}, "notes": ["By symmetry, the optical modes are 6A1g + 14Eg, seen in Raman spectra alone; 7A2u + 13Eu, seen in infrared spectra alone; and 6A1u + 8A2g, seen in neither.", "Only a few kinds of bond are examined in naming a mode's motion, so it may also stretch others.", "The lines are at their harmonic, transverse frequencies. Stability away from Γ wasn't calculated. Intensities are areas, averaged over directions and for a mole of the formula as it's written. A relative one has the largest as 100, and is null where symmetry forbids the line. Brackets give the direction of the field that is absorbed. Only the main shares of the kinetic energy are given.", "The remaining notes are on the crystal's structure and ground state.", "The gap of a halide in r²SCAN+rVV10 is typically 25 to 35% too narrow, by our tests."], "structure": {"cell": {"a": 12.278, "c": 17.531}, "sites": [["Rb", "18e", 0.3388, 0, 0.25], ["Sc", "12c", 0, 0, 0.1509], ["Cl", "18e", 0.8431, 0, 0.25], ["Cl", "36f", 0.005, 0.1746, 0.4131]], "relaxed_in": "r²SCAN+rVV10", "starting_structure": "a calculated one from the Materials Cloud three-dimensional crystals database, as copied in the data set Massive Atomic Diversity"}, "values": {"infrared_active_lines": 20, "strongest_line_cm-1": 350, "its_intensity_km_per_mol": 968, "total_intensity_km_per_mol": 2646, "highest_polar_longitudinal_frequency_cm-1": 392, "lines": [{"frequency_cm-1": 34, "symmetry": "A2g", "relative_intensity": null, "raman_active": false, "kinetic_energy": "Cl 98%", "motion": "turns Sc₂Cl₉ groups"}, {"frequency_cm-1": 46, "symmetry": "Eg", "relative_intensity": null, "raman_active": true, "kinetic_energy": "Rb 92%"}, {"frequency_cm-1": 48, "symmetry": "A2g", "relative_intensity": null, "raman_active": false, "kinetic_energy": "Rb 67%, Cl 23%"}, {"frequency_cm-1": 51, "symmetry": "Eu (⊥ c)", "relative_intensity": 0, "raman_active": false, "kinetic_energy": "Rb 93%"}, {"frequency_cm-1": 52, "symmetry": "Eg", "relative_intensity": null, "raman_active": true, "kinetic_energy": "Rb 63%, Cl 27%"}, {"frequency_cm-1": 53, "symmetry": "A2u (∥ c)", "relative_intensity": 0, "raman_active": false, "kinetic_energy": "Rb 80%, Cl 16%"}, {"frequency_cm-1": 53, "symmetry": "A1g", "relative_intensity": null, "raman_active": true, "kinetic_energy": "Rb 97%"}, {"frequency_cm-1": 58, "symmetry": "Eu (⊥ c)", "relative_intensity": 0, "raman_active": false, "kinetic_energy": "Rb 87%"}, {"frequency_cm-1": 60, "symmetry": "A2g", "relative_intensity": null, "raman_active": false, "kinetic_energy": "Rb 58%, Cl 26%, Sc 16%"}, {"frequency_cm-1": 60, "symmetry": "Eg", "relative_intensity": null, "raman_active": true, "kinetic_energy": "Rb 97%"}, {"frequency_cm-1": 62, "symmetry": "A2u (∥ c)", "relative_intensity": 6, "raman_active": false, "kinetic_energy": "Rb 60%, Cl 33%"}, {"frequency_cm-1": 66, "symmetry": "A1u", "relative_intensity": null, "raman_active": false, "kinetic_energy": "Rb 99%"}, {"frequency_cm-1": 69, "symmetry": "A2g", "relative_intensity": null, "raman_active": false, "kinetic_energy": "Rb 72%, Cl 23%"}, {"frequency_cm-1": 72, "symmetry": "Eu (⊥ c)", "relative_intensity": 23, "raman_active": false, "kinetic_energy": "Rb 59%, Cl 34%"}, {"frequency_cm-1": 73, "symmetry": "Eg", "relative_intensity": null, "raman_active": true, "kinetic_energy": "Cl 63%, Rb 33%"}, {"frequency_cm-1": 74, "symmetry": "Eu (⊥ c)", "relative_intensity": 2, "raman_active": false, "kinetic_energy": "Cl 78%, Rb 19%", "motion": "turns Sc₂Cl₉ groups"}, {"frequency_cm-1": 77, "symmetry": "A2u (∥ c)", "relative_intensity": 0, "raman_active": false, "kinetic_energy": "Cl 80%, Rb 20%", "motion": "turns Sc₂Cl₉ groups"}, {"frequency_cm-1": 81, "symmetry": "Eg", "relative_intensity": null, "raman_active": true, "kinetic_energy": "Cl 84%"}, {"frequency_cm-1": 87, "symmetry": "Eg", "relative_intensity": null, "raman_active": true, "kinetic_energy": "Cl 87%"}, {"frequency_cm-1": 92, "symmetry": "A1g", "relative_intensity": null, "raman_active": true, "kinetic_energy": "Cl 97%", "motion": "bends Sc₂Cl₉ groups"}, {"frequency_cm-1": 96, "symmetry": "Eu (⊥ c)", "relative_intensity": 0, "raman_active": false, "kinetic_energy": "Cl 98%", "motion": "bends Sc₂Cl₉ groups"}, {"frequency_cm-1": 102, "symmetry": "A1u", "relative_intensity": null, "raman_active": false, "kinetic_energy": "Cl 99%", "motion": "bends Sc₂Cl₉ groups"}, {"frequency_cm-1": 102, "symmetry": "A2u (∥ c)", "relative_intensity": 0, "raman_active": false, "kinetic_energy": "Cl 100%", "motion": "bends Sc₂Cl₉ groups"}, {"frequency_cm-1": 105, "symmetry": "Eg", "relative_intensity": null, "raman_active": true, "kinetic_energy": "Cl 92%", "motion": "bends Sc₂Cl₉ groups"}, {"frequency_cm-1": 106, "symmetry": "A1u", "relative_intensity": null, "raman_active": false, "kinetic_energy": "Cl 96%", "motion": "bends Sc₂Cl₉ groups"}, {"frequency_cm-1": 111, "symmetry": "A2g", "relative_intensity": null, "raman_active": false, "kinetic_energy": "Cl 100%", "motion": "bends Sc₂Cl₉ groups"}, {"frequency_cm-1": 122, "symmetry": "Eu (⊥ c)", "relative_intensity": 0, "raman_active": false, "kinetic_energy": "Cl 87%", "motion": "bends Sc₂Cl₉ groups"}, {"frequency_cm-1": 128, "symmetry": "Eg", "relative_intensity": null, "raman_active": true, "kinetic_energy": "Cl 87%", "motion": "bends Sc₂Cl₉ groups"}, {"frequency_cm-1": 129, "symmetry": "A2u (∥ c)", "relative_intensity": 6, "raman_active": false, "kinetic_energy": "Cl 83%, Sc 16%", "motion": "bends Sc₂Cl₉ groups"}, {"frequency_cm-1": 130, "symmetry": "Eu (⊥ c)", "relative_intensity": 0, "raman_active": false, "kinetic_energy": "Cl 68%, Sc 31%", "motion": "bends Sc₂Cl₉ groups"}, {"frequency_cm-1": 131, "symmetry": "A1g", "relative_intensity": null, "raman_active": true, "kinetic_energy": "Cl 93%", "motion": "bends Sc₂Cl₉ groups"}, {"frequency_cm-1": 136, "symmetry": "Eg", "relative_intensity": null, "raman_active": true, "kinetic_energy": "Cl 71%, Sc 28%", "motion": "bends Sc₂Cl₉ groups"}, {"frequency_cm-1": 137, "symmetry": "Eu (⊥ c)", "relative_intensity": 1, "raman_active": false, "kinetic_energy": "Cl 96%", "motion": "bends Sc₂Cl₉ groups"}, {"frequency_cm-1": 151, "symmetry": "A2g", "relative_intensity": null, "raman_active": false, "kinetic_energy": "Cl 92%", "motion": "bends Sc₂Cl₉ groups"}, {"frequency_cm-1": 172, "symmetry": "Eg", "relative_intensity": null, "raman_active": true, "kinetic_energy": "Cl 90%", "motion": "bends Sc₂Cl₉ groups"}, {"frequency_cm-1": 174, "symmetry": "Eu (⊥ c)", "relative_intensity": 3, "raman_active": false, "kinetic_energy": "Cl 89%", "motion": "bends Sc₂Cl₉ groups"}, {"frequency_cm-1": 180, "symmetry": "A1g", "relative_intensity": null, "raman_active": true, "kinetic_energy": "Cl 67%, Sc 32%", "motion": "bends Sc₂Cl₉ groups"}, {"frequency_cm-1": 183, "symmetry": "A1u", "relative_intensity": null, "raman_active": false, "kinetic_energy": "Cl 60%, Sc 40%", "motion": "bends Sc₂Cl₉ groups"}, {"frequency_cm-1": 189, "symmetry": "Eu (⊥ c)", "relative_intensity": 0, "raman_active": false, "kinetic_energy": "Cl 100%", "motion": "stretches Sc–Cl antisymmetrically"}, {"frequency_cm-1": 191, "symmetry": "Eg", "relative_intensity": null, "raman_active": true, "kinetic_energy": "Cl 100%", "motion": "stretches Sc–Cl antisymmetrically"}, {"frequency_cm-1": 217, "symmetry": "Eg", "relative_intensity": null, "raman_active": true, "kinetic_energy": "Cl 98%", "motion": "stretches Sc–Cl"}, {"frequency_cm-1": 223, "symmetry": "Eu (⊥ c)", "relative_intensity": 4, "raman_active": false, "kinetic_energy": "Cl 94%", "motion": "stretches Sc–Cl"}, {"frequency_cm-1": 245, "symmetry": "A2u (∥ c)", "relative_intensity": 44, "raman_active": false, "kinetic_energy": "Cl 64%, Sc 36%", "motion": "stretches Sc–Cl"}, {"frequency_cm-1": 255, "symmetry": "A2g", "relative_intensity": null, "raman_active": false, "kinetic_energy": "Cl 68%, Sc 31%", "motion": "stretches Sc–Cl"}, {"frequency_cm-1": 270, "symmetry": "A1u", "relative_intensity": null, "raman_active": false, "kinetic_energy": "Cl 94%", "motion": "stretches Sc–Cl symmetrically"}, {"frequency_cm-1": 276, "symmetry": "A1g", "relative_intensity": null, "raman_active": true, "kinetic_energy": "Cl 88%", "motion": "stretches Sc–Cl symmetrically"}, {"frequency_cm-1": 306, "symmetry": "A2u (∥ c)", "relative_intensity": 42, "raman_active": false, "kinetic_energy": "Cl 77%, Sc 23%", "motion": "stretches Sc–Cl symmetrically"}, {"frequency_cm-1": 313, "symmetry": "A2g", "relative_intensity": null, "raman_active": false, "kinetic_energy": "Cl 69%, Sc 31%", "motion": "stretches Sc–Cl symmetrically"}, {"frequency_cm-1": 328, "symmetry": "Eg", "relative_intensity": null, "raman_active": true, "kinetic_energy": "Sc 50%, Cl 50%", "motion": "stretches Sc–Cl antisymmetrically"}, {"frequency_cm-1": 343, "symmetry": "Eu (⊥ c)", "relative_intensity": 40, "raman_active": false, "kinetic_energy": "Sc 52%, Cl 48%", "motion": "stretches Sc–Cl antisymmetrically"}, {"frequency_cm-1": 350, "symmetry": "Eu (⊥ c)", "relative_intensity": 100, "raman_active": false, "kinetic_energy": "Sc 55%, Cl 45%", "motion": "stretches Sc–Cl antisymmetrically"}, {"frequency_cm-1": 351, "symmetry": "A1g", "relative_intensity": null, "raman_active": true, "kinetic_energy": "Cl 52%, Sc 48%", "motion": "stretches Sc–Cl symmetrically"}, {"frequency_cm-1": 361, "symmetry": "Eg", "relative_intensity": null, "raman_active": true, "kinetic_energy": "Sc 57%, Cl 42%", "motion": "stretches Sc–Cl"}, {"frequency_cm-1": 361, "symmetry": "A1u", "relative_intensity": null, "raman_active": false, "kinetic_energy": "Cl 51%, Sc 49%", "motion": "stretches Sc–Cl symmetrically"}]}, "ground_state": {"method": "r²SCAN+rVV10", "program": "dft", "energy_above_hull_meV_per_atom": 0, "magnetic_order": "none"}, "notes_on_the_results": {"notes": ["The Born charges, as means over directions and each element's atoms, are 1.31 for Rb, 3.17 for Sc and −1.14 for Cl. A line's dipole needn't follow from the mean Born charges, since their principal values run from −1.93 to −0.66 for Cl."]}, "run_times": {"this_property": ["r²SCAN+rVV10 finite-difference Γ-point phonons with their ground state (28 atoms, 3×3×3 k-mesh): 4.3 min on 16 vCPUs (Intel Xeon).", "r²SCAN DFPT permittivity and Born charges with their ground state (28 atoms, 3×3×3 k-mesh, further k-points of its own for the field's response): 29 s on 16 vCPUs (AMD EPYC).", "Together these used 76 vCPU-minutes."]}}